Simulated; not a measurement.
{"formula": "Hf3CrNi12", "space_group": "P4/mmm", "property": "Bader charges", "method": {"name": "r²SCAN, with Bader's analysis of the density", "program": "our DFT code", "known_error": "In our tests on over 100 crystals, our DFT code's and VASP's mean charges of an element differed by 0.01 e in the median, and by about 0.3 e at most, in perchlorates, where our DFT code's match a calculation with all the electrons."}, "notes": ["Sites are numbered by element in the order of the structure's list, and are given only where an element's atoms differ by 0.05 e or more.", "A Bader charge is not an oxidation state: in a salt it's usually smaller, and in an alloy it also counts how the atoms share the space.", "Our own script averages the atoms' charges, and gives any maximum of the density on a bond between two like atoms of a non-metal or metalloid to those atoms.", "Electrons between the atoms, as in an electride, count as an atom's unless the density has a maximum there.", "The values leave out spin–orbit coupling.", "The remaining notes are on the crystal's structure and ground state.", "r²SCAN puts the magnetic metals Cr, Fe and Co too low in energy beside many of their compounds, so one that has been made can seem unstable, most of all where that element is among its competing phases.", "A non-collinear magnetic order, of which none was calculated, may be lower.", "r²SCAN can give a metal moments that are too large, or that the real one lacks, and can choose the wrong order."], "caution": "The crystal's structure or ground state is in some doubt; see the notes after the results.", "structure": {"cell": {"a": 3.663, "c": 14.56}, "sites": [["Hf", "1a", 0, 0, 0], ["Hf", "2g", 0, 0, 0.2568], ["Cr", "1b", 0, 0, 0.5], ["Ni", "1c", 0.5, 0.5, 0], ["Ni", "1d", 0.5, 0.5, 0.5], ["Ni", "2h", 0.5, 0.5, 0.2543], ["Ni", "4i", 0, 0.5, 0.1275], ["Ni", "4i", 0, 0.5, 0.3831]], "relaxed_in": "r²SCAN", "starting_structure": "a guess, made by putting other elements into a known structure and scaling its cell"}, "values": {"mean_charges_e": {"Hf": 1.59, "Cr": 0.84, "Ni": -0.47}, "charges_of_unlike_sites_e": {"Ni1": -0.54, "Ni2": -0.27, "Ni3": -0.53, "Ni4": -0.52, "Ni5": -0.42}, "mean_basin_volumes_Å3": {"Hf": 11.9, "Cr": 10.0, "Ni": 12.5}}, "ground_state": {"method": "r²SCAN", "program": "our DFT code", "energy_above_hull_meV_per_atom": 41, "magnetic_order": "ferromagnetic", "kind_of_order_is_decided_in_this_method": false}, "notes_on_the_results": {"notes": ["The remaining notes are on the crystal's structure and ground state.", "The magnetic order is undecided, since the lowest states are too close to rank with confidence."]}, "run_times": {"this_property": ["Our DFT code, r²SCAN single point with Bader charges (16 atoms, 2,048 k-points, spin-polarised): 96 s on 16 vCPUs (AMD EPYC)."]}}